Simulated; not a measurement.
{"molecule": "B(NMe3)", "what": "The cross section and rate for the ionisation of (trimethylamine)boron by electrons, with its polarisability, in the gas", "formula": "C3H9BN", "ligands": {"NMe3": "trimethylamine"}, "about": "Each species is calculated as one molecule in vacuum, in its lowest form found. Molecules are chosen to fill series, and some have never been made.", "series": ["The ions of M(NMe3), in the gas", "The ions of BL (L neutral), in the gas", "The ions of BHₙ(NMe3), in the gas", "The ions of BMeₙ(NMe3), in the gas", "The ions of BClₙ(NMe3), in the gas"], "method": {"structure": "The lowest form found of the neutral, a doublet, from starts that the learned potential OrbMol-v2 proposed. It was relaxed in ωB97X-D3(BJ), in PySCF.", "cross_section": "The binary-encounter-Bethe (BEB) model of Kim and Rudd (Phys. Rev. A 50, 3954), a formula with no fitted constant, on the binding and kinetic energies of Hartree–Fock orbitals from PySCF 2.15.1. Those are in def2-TZVP. The level with the largest share (100%) of the orbital that ωB97X-D3(BJ)'s ion lacks is moved to ωB97M-V's vertical ionisation energy, as is any that lies above that, and the others keep Hartree–Fock's energies, which are often too deep. The rates depend strongly on those levels, so they're rougher than the peak. It's the total over all the ions that a collision gives, but leaves out excitation followed by autoionisation. Orbitals of like energies are listed together.", "on_G₀W₀'s_levels": "The same sum, on ωB97X-D3(BJ)'s orbitals in that basis, with their binding energies from PySCF's G₀W₀ (density-fitted, by analytic continuation), and with no level moved. Each estimates a band of the photoelectron spectrum, without spin–orbit coupling, though beyond about 20 eV a real band often breaks up into satellites. Levels that DFT puts deeper than 40 eV only keep DFT's energies, and are marked so. A level's make-up is Löwdin's, in the free atoms' orbitals. Each spin has levels of its own, which only roughly stand for the ion's multiplets.", "dipole_and_polarisability": "ωB97M-V without its VV10 term, in PySCF, with all electrons in x2c-TZVPPall and diffuse functions. The polarisability is the electronic part alone, from the dipole in small static fields."}, "checks_against_measurements": ["On 13 measured peak cross sections of main-group molecules (etchants, CO2 and halides of Si, Ga, Ge and Sn), BEB on Hartree–Fock's levels is off by a mean of 1.54 Å² (20.6%), and it misses the limits that were set beforehand (20% in values, 50% in their differences, and 85% of those with the right sign). Its mean signed error is -9.8%, and its largest is 3.71 Å². Its differences between related molecules are 38% off, and 10 of the 11 that are clearly not zero have the right sign. On those 13, BEB on G₀W₀'s levels is off by 22.7%, and misses the limits too. On 7 more (alcohols, oxides of nitrogen and C2H2), which are too few to judge, the two are off by 12.5% and 20.6%, or 16.1% and 19.5% with a rough value for SiMe4.", "The rates, and the cross sections away from the peak, aren't checked.", "On 240 measured photoelectron bands up to 20 eV, of 50 small closed-shell molecules with no metal (matched in order), G₀W₀ is off by a mean of 0.24 eV (1.6%) and at most 1.0 eV, which passes the limit of 3% that was set beforehand. On 58 measured first bands of closed shells, many with heavy atoms, G₀W₀ is off by a mean of 0.15 eV (1.3%) and at most 0.5 eV, which passes the limit of 3% that was set beforehand. Radicals' aren't checked.", "On 16 measured polarisabilities (of hydrides, halides, three metallocenes and OsO4), ωB97M-V is off by a mean of 0.31 Å³ (3.6%), which passes the limit of 6% that was set beforehand, as do its trends. It had no case like this one, so this counts as unchecked."], "vertical_ionisation_energy_eV": {"ωB97M-V": 5.25, "PBE0-D3(BJ)": 5.54, "r²SCAN-D4": 5.65, "B2GP-PLYP-D3(BJ)": 5.36, "CCSD(T)": 5.29}, "Hartree–Fock_orbitals_[binding_eV,kinetic_eV,electrons]": [[6.1, 20.6, 1, "moved to the ionisation energy"], [7.9, 25.8, 1], [9.4, 30.5, 1], [14.0, 36.5, 1], [14.5, 34.3, 1], [14.9, 35.1, 4], [15.1, 29.8, 2], [16.1, 27.9, 4], [18.3, 31.6, 4], [19.8, 29.5, 2], [23.6, 38.2, 2], [27.0, 37.0, 4], [35.2, 46.8, 2], [206.2, 297.2, 2], [307.0, 435.9, 6], [425.7, 602.0, 2]], "BEB_cross_section_Å²": {"8 eV": 1.11, "10 eV": 2.03, "12 eV": 2.87, "15 eV": 3.86, "20 eV": 6.24, "30 eV": 9.97, "50 eV": 12.9, "70 eV": 13.4, "100 eV": 12.8, "200 eV": 9.94, "500 eV": 5.75, "1000 eV": 3.47}, "its_peak": {"eV": 68, "Å²": 13.4}, "BEB_rate_coefficient_for_Maxwellian_electrons_m³_per_s": {"kT = 2 eV": {"value": 2.6e-15, "with_the_methods'_highest_and_lowest_ionisation_energies": [2e-15, 2.6e-15]}, "kT = 3 eV": {"value": 9.4e-15, "with_the_methods'_highest_and_lowest_ionisation_energies": [7.9e-15, 9.4e-15]}, "kT = 5 eV": {"value": 3.3e-14, "with_the_methods'_highest_and_lowest_ionisation_energies": [2.9e-14, 3.3e-14]}, "kT = 10 eV": {"value": 1.2e-13, "with_the_methods'_highest_and_lowest_ionisation_energies": [1.1e-13, 1.2e-13]}}, "on_G₀W₀'s_levels": {"G₀W₀_levels_[binding_eV,kinetic_eV,electrons,make-up]": [[5.5, 21.1, 1, "93% B 2p"], [7.6, 28.5, 1, "61% B 2s, 23% B 2p"], [8.6, 31.2, 1, "56% B 2s, 22% B 2p"], [13.2, 37.0, 1, "30% N 2p, 27% H 1s"], [13.5, 35.6, 1, "27% H 1s, 24% C 2p"], [14.1, 35.1, 4, "52% C 2p, 30% H 1s"], [14.4, 31.0, 2, "57% C 2p, 39% H 1s"], [15.3, 28.5, 4, "60% C 2p, 34% H 1s"], [17.2, 32.7, 4, "48% C 2p, 23% N 2p"], [18.2, 29.7, 2, "38% C 2p, 32% N 2p"], [21.3, 39.0, 2, "34% H 1s, 25% C 2s"], [24.1, 38.1, 4, "46% C 2s, 29% H 1s"], [30.3, 47.6, 2, "45% N 2s, 23% C 2s"], [186.1, 296.5, 2, "100% B 1s", "DFT's"], [281.0, 435.5, 6, "99% C 1s", "DFT's"], [394.6, 601.4, 2, "100% N 1s", "DFT's"]], "BEB_cross_section_Å²": {"8 eV": 0.945, "10 eV": 1.93, "12 eV": 2.78, "15 eV": 3.96, "20 eV": 6.74, "30 eV": 10.9, "50 eV": 14.0, "70 eV": 14.5, "100 eV": 13.8, "200 eV": 10.7, "500 eV": 6.16, "1000 eV": 3.71}, "its_peak": {"eV": 67, "Å²": 14.5}, "BEB_rate_coefficient_for_Maxwellian_electrons_m³_per_s": {"kT = 2 eV": 2.3e-15, "kT = 3 eV": 9e-15, "kT = 5 eV": 3.3e-14, "kT = 10 eV": 1.2e-13}, "agreement": "Its first level, at 5.49 eV, is 5% above ωB97M-V's vertical ionisation energy. Its peak is 8% above that on Hartree–Fock's levels, and its rate at kT = 3 eV is 5% below theirs."}, "in_ωB97M-V": {"dipole_moment_D": 6.19, "mean_polarisability_Å³": 12.3}, "atoms_in_ωB97X-D3(BJ)_Å": "B 0.000 0.000 0.000; C 0.733 -1.931 -1.593; N -0.412 -1.062 -1.244; C -0.884 -0.323 -2.436; C -1.510 -1.858 -0.655; H 1.056 -2.466 -0.692; H 0.452 -2.642 -2.389; H 1.563 -1.300 -1.940; H -1.179 -1.024 -3.235; H -1.732 0.309 -2.144; H -0.074 0.326 -2.793; H -1.877 -2.596 -1.385; H -1.135 -2.367 0.243; H -2.322 -1.177 -0.366", "run_times": ["ωB97X-D3(BJ) relaxations of a neutral species, with its vibrations, and its single points in four functionals and with spin–orbit coupling, and its ions at that structure, its Hartree–Fock orbitals and its dipole in small fields, in PySCF (14 atoms): 789 s on 4 vCPUs (AMD EPYC).", "ωB97X-D3(BJ) single points of a neutral and its cation, with the neutral's Hartree–Fock orbitals and G0W0 levels, in PySCF (14 atoms): 51 s on 4 vCPUs (AMD EPYC)."]}